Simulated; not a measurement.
{"material": "amorphous SiO₂/largely crystalline HfO₂ with an oxide layer of 75% Nb and 25% Ca", "family": "dipole layers between amorphous silica and largely crystalline hafnia", "design": {"dopant": "Ca", "codopant": "Nb", "share": 75}, "added_cations_1e14_per_cm2": {"Ca": 1.81, "Nb": 5.44}, "method": "Learned potentials made this structure. NEP89 quenched the two films, and PET-MAD relaxed them, and then, with every mass set to 25 u, melted the middle of the stack at 5000 K, held it at 3200 K for 4.5 ps, cooled it to 1400 K in 9 ps and then to 100 K, and relaxed it. r²SCAN at 500 eV (PAW, Γ point, dipole correction) then relaxed it for up to 12 steps, towards 0.12 eV/Å. Atoms tagged 0 stayed where the potentials put them, and those tagged 2 moved as one body. The undoped stacks' and crystalline oxides' values were calculated beforehand in the DFT code, with the same PAW files. A threshold shift is the vacuum step of a blank, which is the same stack with a layer of HfO₂, less this stack's.", "check_against_measurements": "This method missed its check: for six elements, differences between mean shifts were 0.32 V off, where 0.25 was allowed and predicting no change gives 0.44. That supports a large change's direction, and not its size. The other quantities are unchecked. No measured shift was compared for Ca. No measured shift was compared for Nb.", "limits": "There is no silicon channel, gate metal or fixed charge, and the layer was put at the interface by hand. The potentials have no explicit long-range electrostatics. PET-MAD's energies favour large dipoles more than r²SCAN's do, so it probably exaggerates differences between layers. The slab's free faces can set its gap. The melt's height is fixed by an assumed volume for each oxide, which the added thickness mostly repeats.", "note": "This is one small glass. Its step scatters from glass to glass by 0.6 to 1.2 V, depending on the layer, so only the mean of many is a prediction. A state's shares are as the DFT code divides it among the atoms, and another division would give other shares.", "zero_of_the_shifts": "The blank only adds HfO₂ to HfO₂, which should shift nothing, yet its vacuum step lies 0.26 ± 0.05 V from that of the stack with no layer, for an unknown cause. So the zero of these shifts is unsure by about that much, and those from the blank were mostly more negative than the measured ones.", "threshold_shift_of_all_cells_V": {"mean": -0.289, "standard_error": 0.073, "cells": 126, "mean_from_the_stack_with_no_layer": -0.029}, "r2SCAN": {"vacuum_step_hafnia_less_silica_eV": -0.496, "slab_gap_eV": 2.813, "highest_filled_state_shares": {"O": 0.96, "Si": 0.0, "Hf": 0.04, "Nb": 0.0, "Ca": 0.0}, "lowest_empty_state_shares": {"O": 0.31, "Si": 0.01, "Hf": 0.02, "Nb": 0.65, "Ca": 0.0}, "threshold_shift_V": -0.271, "largest_force_left_eV_per_angstrom": 0.342, "dopants": {"Ca": {"effective_coordination_number": 5.25, "oxygen_bond_angstrom": 2.393, "share_of_its_oxygens_on_Si": 0.67, "share_of_its_oxygens_on_Hf": 0.33}, "Nb": {"effective_coordination_number": 4.95, "oxygen_bond_angstrom": 1.938, "share_of_its_oxygens_on_Si": 0.23, "share_of_its_oxygens_on_Hf": 0.69}}, "Si_O_Si_bridges": 43, "oxygens_on_one_Si": 10, "O_O_bonds": 0}, "structure_from_the_learned_potentials": {"cell_angstrom": [10.5, 10.5, 30.0], "elements": "O Si Si O O Si Si O O Si O O O O O O Si Si O O O O O Si O O O O O Si O O Si Si Si O O O O O Si O Si O O Si O Si O O O O O O Si Si Si O Si O Si O O O O O Si Si Si O O O O O Hf O O O O O Hf O Hf O Hf O O O O Hf O O O O O Hf O Hf Hf O Hf O O Hf Hf O O O O Hf O O Hf O O Hf Hf O Hf Hf O Hf Hf O O O Hf O O O O Hf O Hf O O Hf Hf O O O O O O Nb O O O Nb O Nb Nb O O Nb O O O Nb O O O Ca O Ca O O O O", "tags": "1000100101101101111100110000111110100111001011001001100111001011001001112222122121212212112222211222212112121122122112121111112121122112221111111111111111111111111111111", "positions_angstrom": [[8.875, 0.302, 11.872], [0.858, 0.258, 6.794], [0.683, 7.931, 6.446], [0.767, 7.976, 8.076], [9.233, 2.808, 10.822], [5.648, 7.048, 6.7], [1.409, 3.101, 6.859], [4.788, 5.994, 12.905], [6.904, 7.275, 5.648], [2.184, 1.462, 12.319], [0.115, 9.027, 12.523], [8.52, 2.298, 8.321], [2.43, 10.386, 12.144], [4.78, 0.935, 10.931], [2.857, 6.079, 8.166], [0.574, 1.676, 12.497], [10.408, 8.664, 14.097], [5.647, 2.19, 11.516], [8.426, 8.139, 11.258], [1.669, 8.49, 10.411], [10.346, 3.455, 6.601], [1.143, 9.414, 5.912], [5.213, 3.756, 11.515], [9.499, 9.357, 11.369], [4.306, 6.373, 6.045], [8.108, 4.556, 7.1], [7.948, 8.412, 7.733], [8.141, 2.042, 5.848], [5.762, 9.358, 12.343], [7.943, 2.76, 9.766], [9.561, 5.86, 11.697], [2.215, 4.787, 10.38], [5.416, 5.391, 11.571], [8.178, 8.204, 6.112], [5.294, 9.88, 10.865], [1.36, 10.481, 8.317], [1.685, 6.778, 5.918], [2.463, 2.178, 10.886], [6.413, 9.559, 9.733], [3.153, 7.978, 12.786], [8.206, 0.493, 6.402], [6.148, 6.028, 7.849], [9.526, 1.839, 12.124], [6.993, 0.261, 7.497], [10.028, 7.046, 14.054], [2.762, 8.931, 11.53], [1.627, 2.932, 8.446], [8.802, 3.104, 6.925], [10.022, 9.652, 9.887], [5.395, 8.51, 7.43], [6.852, 3.969, 9.351], [10.293, 2.444, 16.066], [4.629, 6.048, 10.285], [9.749, 0.4, 6.916], [2.838, 5.842, 6.572], [2.496, 3.27, 9.746], [8.31, 6.532, 10.922], [6.943, 5.907, 11.491], [6.639, 9.308, 8.165], [1.596, 1.596, 6.226], [9.885, 5.584, 13.256], [2.412, 4.269, 6.286], [4.013, 9.016, 10.493], [6.973, 1.852, 10.644], [9.667, 7.594, 5.923], [8.064, 9.692, 5.407], [3.483, 5.32, 9.441], [0.899, 9.18, 9.167], [7.376, 5.182, 8.417], [8.363, 6.113, 9.344], [0.628, 4.659, 13.544], [3.924, 3.765, 9.065], [4.502, 6.512, 22.782], [4.172, 8.262, 24.593], [3.023, 10.012, 24.167], [6.981, 4.762, 24.546], [6.857, 7.564, 14.016], [9.425, 8.265, 24.59], [7.023, 10.016, 22.587], [8.189, 2.793, 19.397], [0.36, 1.262, 23.06], [7.367, 8.599, 16.656], [5.616, 4.762, 23.068], [2.367, 1.638, 19.135], [3.026, 3.012, 24.164], [1.728, 4.768, 24.543], [8.763, 2.296, 13.488], [7.029, 6.506, 22.585], [1.173, 8.754, 15.122], [4.265, 8.365, 19.132], [4.499, 3.012, 22.774], [4.498, 10.015, 22.782], [9.75, 6.516, 22.777], [1.727, 1.262, 24.533], [9.424, 4.768, 24.593], [1.11, 10.074, 19.969], [6.366, 1.068, 15.34], [8.279, 6.513, 24.17], [5.614, 1.264, 23.071], [9.422, 1.258, 24.588], [8.278, 3.013, 24.175], [3.354, 6.753, 20.117], [1.774, 3.016, 22.58], [9.168, 2.067, 17.842], [8.279, 7.146, 15.467], [7.03, 3.013, 22.588], [0.574, 8.268, 20.877], [9.75, 3.016, 22.784], [0.482, 1.268, 20.959], [6.792, 9.803, 20.441], [9.744, 10.012, 22.772], [6.983, 8.262, 24.538], [9.125, 9.311, 17.84], [1.774, 10.01, 22.579], [1.778, 6.512, 22.58], [1.258, 3.031, 20.36], [4.496, 5.175, 19.471], [4.168, 1.267, 24.592], [4.763, 2.141, 14.724], [3.026, 6.511, 24.168], [1.064, 6.142, 18.416], [6.629, 2.948, 20.47], [1.404, 6.518, 20.437], [7.027, 5.796, 16.298], [2.223, 3.317, 16.83], [4.946, 4.045, 15.138], [0.365, 4.766, 23.065], [8.407, 9.052, 19.619], [1.731, 8.264, 24.537], [4.253, 4.462, 17.559], [6.044, 1.127, 20.942], [8.277, 10.012, 24.169], [6.98, 1.267, 24.547], [6.113, 10.19, 16.712], [5.578, 8.352, 20.836], [4.17, 4.758, 24.587], [0.364, 8.266, 23.062], [5.612, 8.264, 23.068], [2.959, 9.598, 19.854], [4.288, 1.367, 16.738], [5.822, 4.768, 20.891], [2.787, 4.153, 19.716], [5.899, 1.852, 13.062], [5.624, 9.845, 18.674], [1.407, 7.77, 16.824], [5.179, 6.642, 18.182], [7.902, 0.47, 17.459], [9.791, 4.936, 16.308], [5.094, 7.994, 13.747], [4.328, 6.787, 15.243], [3.548, 2.532, 18.01], [9.029, 3.418, 15.114], [5.098, 2.92, 19.156], [0.696, 8.85, 18.298], [0.874, 4.63, 17.194], [9.036, 9.271, 14.65], [7.826, 3.032, 16.363], [3.102, 2.017, 13.537], [5.216, 5.593, 16.335], [5.073, 9.287, 15.072], [0.465, 4.827, 20.959], [1.764, 6.028, 16.024], [7.357, 0.054, 13.642], [3.08, 8.248, 17.398], [2.653, 5.68, 13.811], [8.545, 5.116, 14.089], [0.193, 3.43, 18.627], [10.214, 0.502, 18.502], [9.772, 7.646, 16.75]]}, "structure_after_r2SCAN": {"cell_angstrom": [10.5, 10.5, 30.0], "elements": "O Si Si O O Si Si O O Si O O O O O O Si Si O O O O O Si O O O O O Si O O Si Si Si O O O O O Si O Si O O Si O Si O O O O O O Si Si Si O Si O Si O O O O O Si Si Si O O O O O Hf O O O O O Hf O Hf O Hf O O O O Hf O O O O O Hf O Hf Hf O Hf O O Hf Hf O O O O Hf O O Hf O O Hf Hf O Hf Hf O Hf Hf O O O Hf O O O O Hf O Hf O O Hf Hf O O O O O O Nb O O O Nb O Nb Nb O O Nb O O O Nb O O O Ca O Ca O O O O", "tags": "1000100101101101111100110000111110100111001011001001100111001011001001112222122121212212112222211222212112121122122112121111112121122112221111111111111111111111111111111", "positions_angstrom": [[8.8, 0.218, 11.816], [0.858, 0.258, 6.794], [0.683, 7.931, 6.446], [0.767, 7.976, 8.076], [9.184, 2.763, 10.822], [5.648, 7.048, 6.7], [1.409, 3.101, 6.859], [4.604, 5.762, 12.962], [6.904, 7.275, 5.648], [2.074, 1.414, 12.255], [-0.06, 8.867, 12.597], [8.52, 2.298, 8.321], [2.351, 10.346, 12.13], [4.773, 0.894, 11.034], [2.857, 6.079, 8.166], [0.481, 1.609, 12.454], [10.095, 8.478, 14.16], [5.634, 2.174, 11.547], [8.336, 8.105, 11.205], [1.618, 8.441, 10.404], [10.346, 3.455, 6.601], [1.143, 9.414, 5.912], [5.158, 3.717, 11.444], [9.447, 9.276, 11.363], [4.306, 6.373, 6.045], [8.108, 4.556, 7.1], [7.948, 8.412, 7.733], [8.141, 2.042, 5.848], [5.631, 9.23, 12.357], [7.911, 2.745, 9.758], [9.4, 5.763, 11.676], [2.149, 4.755, 10.375], [5.303, 5.338, 11.588], [8.178, 8.204, 6.112], [5.26, 9.827, 10.888], [1.36, 10.481, 8.317], [1.685, 6.778, 5.918], [2.416, 2.128, 10.845], [6.385, 9.554, 9.735], [3.133, 7.942, 12.651], [8.206, 0.493, 6.402], [6.148, 6.028, 7.849], [9.432, 1.742, 12.084], [6.993, 0.261, 7.497], [9.536, 6.904, 14.037], [2.736, 8.926, 11.454], [1.627, 2.932, 8.446], [8.802, 3.104, 6.925], [10.024, 9.625, 9.907], [5.395, 8.51, 7.43], [6.852, 3.969, 9.351], [9.814, 2.455, 16.081], [4.518, 6.07, 10.342], [9.749, 0.4, 6.916], [2.838, 5.842, 6.572], [2.478, 3.257, 9.745], [8.195, 6.509, 10.908], [6.797, 5.938, 11.465], [6.639, 9.308, 8.165], [1.596, 1.596, 6.226], [9.568, 5.442, 13.244], [2.412, 4.269, 6.286], [3.941, 9.082, 10.381], [6.926, 1.84, 10.627], [9.667, 7.594, 5.923], [8.064, 9.692, 5.407], [3.419, 5.323, 9.463], [0.899, 9.18, 9.167], [7.376, 5.182, 8.417], [8.332, 6.119, 9.336], [0.265, 4.48, 13.582], [3.898, 3.78, 9.083], [3.802, 6.02, 22.698], [3.472, 7.77, 24.508], [2.324, 9.52, 24.083], [6.281, 4.27, 24.462], [6.597, 7.427, 14.038], [8.725, 7.773, 24.506], [6.324, 9.524, 22.503], [7.614, 2.368, 19.313], [-0.34, 0.77, 22.976], [6.934, 8.236, 16.622], [4.916, 4.27, 22.984], [1.995, 1.624, 18.972], [2.326, 2.52, 24.08], [1.029, 4.276, 24.459], [8.609, 2.126, 13.429], [6.33, 6.014, 22.501], [0.861, 8.368, 15.168], [3.608, 8.144, 19.157], [3.8, 2.52, 22.69], [3.798, 9.523, 22.698], [9.051, 6.024, 22.693], [1.027, 0.77, 24.449], [8.724, 4.276, 24.509], [0.445, 9.533, 20.059], [5.933, 0.539, 15.16], [7.58, 6.021, 24.086], [4.915, 0.772, 22.987], [8.722, 0.766, 24.504], [7.578, 2.521, 24.091], [2.702, 6.552, 20.044], [1.074, 2.524, 22.496], [8.639, 1.747, 17.753], [7.838, 6.715, 15.495], [6.33, 2.521, 22.504], [-0.054, 7.716, 20.821], [9.05, 2.524, 22.7], [-0.092, 0.844, 20.851], [6.24, 9.389, 20.372], [9.044, 9.52, 22.688], [6.283, 7.77, 24.454], [8.665, 9.039, 17.722], [1.074, 9.518, 22.495], [1.079, 6.02, 22.496], [0.714, 2.63, 20.305], [3.857, 4.931, 19.578], [3.469, 0.775, 24.508], [4.583, 1.899, 14.703], [2.326, 6.019, 24.084], [0.491, 5.71, 18.302], [6.023, 2.529, 20.365], [0.797, 5.926, 20.364], [6.505, 5.422, 16.284], [1.716, 2.992, 16.545], [4.41, 3.726, 15.393], [-0.335, 4.274, 22.981], [7.923, 8.824, 19.524], [1.031, 7.772, 24.453], [3.4, 4.381, 17.662], [5.425, 0.704, 20.816], [7.578, 9.52, 24.085], [6.28, 0.775, 24.463], [5.655, 9.795, 16.659], [4.988, 7.952, 20.759], [3.471, 4.266, 24.503], [-0.336, 7.774, 22.978], [4.912, 7.772, 22.984], [2.337, 9.432, 19.847], [3.914, 1.063, 16.592], [5.21, 4.312, 20.873], [2.156, 4.084, 20.188], [5.872, 1.949, 13.119], [5.093, 9.476, 18.607], [0.913, 7.36, 16.842], [4.717, 6.355, 18.255], [7.393, 0.175, 17.346], [9.149, 4.814, 16.174], [4.782, 7.728, 13.747], [3.916, 6.444, 15.232], [3.11, 2.334, 17.723], [8.486, 3.274, 15.012], [4.606, 2.738, 18.941], [0.184, 8.492, 18.294], [0.285, 4.207, 16.988], [8.88, 9.306, 14.76], [7.23, 2.661, 16.122], [2.938, 2.064, 13.471], [4.689, 5.408, 16.514], [4.538, 8.879, 15.14], [-0.293, 4.314, 20.879], [1.282, 5.628, 15.981], [7.269, -0.13, 13.596], [2.582, 7.874, 17.402], [2.486, 4.781, 14.066], [8.131, 4.905, 13.892], [-0.284, 3.111, 18.527], [9.732, 0.226, 18.344], [9.326, 7.351, 16.686]]}, "run_times": ["melt and quench of 2 cells with the learned potential PET-MAD, 64 runs (169 atoms): 3,051 to 6,367 s each on 4 vCPUs (AMD EPYC).", "r²SCAN relaxation, 128 runs (169 atoms): 98 to 828 s each on 16 vCPUs (AMD EPYC, Intel Xeon).", "HSE06 single point, 3 runs (169 atoms): 492 to 898 s each on 16 vCPUs (AMD EPYC, Intel Xeon)."]}